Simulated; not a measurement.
{"formula": "BaV2F8", "space_group": "C2/m", "property": "magnetic ordering temperature, exchange couplings and magnons", "method": {"name": "r²SCAN+U (U = 1 eV on V) fit to collinear orders' energies, with a classical Monte Carlo", "program": "The DFT code and UppASD 6.0.2", "known_error": "On oxides and fluorides with a U it was mostly too low, and came within a quarter of the measured ordering temperature for 7 of 9 in our first test but only 1 of 11 in a second, where it gave 0.1 to 2 times the measured one, and it was far too high for a ferromagnetic iodide."}, "notes": ["The couplings are from the energies of collinear orders, with the relaxed crystal held. 13 runs were made, in cells of up to 44 atoms. The k-meshes have 18 to 36 points.", "The magnons are from linear spin-wave theory without anisotropy.", "The Curie–Weiss temperature is much rougher than an ordering temperature, and can have the wrong sign where couplings compete.", "A coupling's neighbours are the number of such pairs that an atom of its first site has, on average.", "With the same couplings, quantum spins S would have mean-field and Curie–Weiss temperatures (S + 1)/S times as large as these classical ones.", "With a U the couplings and magnons may still be too strong. Classical spins order too low, which can hide that in the temperature.", "The remaining notes are on the crystal's structure and ground state.", "In our tests on five chlorides and bromides, the gap in r²SCAN with a U was up to 1.5 eV too narrow. We have tested no fluoride, whose gap may be several eV too narrow.", "r²SCAN+U can choose the wrong magnetic order, or give one to a crystal that really has none.", "With a U, an order of the d orbitals can distort a crystal far more than it really does."], "caution": "Some of these results are doubtful; see the notes after them.", "values": {"neel_temperature_K": null, "mean_field_temperature_K": 44, "curie_weiss_temperature_K": -21, "model_keeps_the_order": true, "magnon_bandwidth_meV": 14, "fastest_magnon_speed_km_per_s": 5.0, "slowest_magnon_speed_km_per_s": 0.57, "mean_spins_with_what_they_induce_μB": {"V": 2.0}, "chief_couplings": [{"pair": "V–V", "distance_Å": 3.1, "neighbours": 1, "spins": "parallel", "J_meV": 2.99}, {"pair": "V–V", "distance_Å": 3.96, "neighbours": 2, "spins": "opposed", "J_meV": -4.21}, {"pair": "V–V", "distance_Å": 4.85, "neighbours": 2, "spins": "opposed", "J_meV": -0.03}, {"pair": "V–V", "distance_Å": 5.03, "neighbours": 2, "spins": "opposed", "J_meV": 0.04}, {"pair": "V–V", "distance_Å": 6.42, "neighbours": 4, "spins": "parallel", "J_meV": 0.01}]}, "structure": {"cell": {"a": 9.157, "b": 8.989, "c": 3.964, "beta": 114.57}, "sites": [["Ba", "2a", 0, 0, 0], ["V", "4h", 0, 0.3275, 0.5], ["F", "4g", 0, 0.3195, 0], ["F", "4i", 0.3494, 0, 0.3429], ["F", "8j", 0.1496, 0.1698, 0.6453]], "relaxed_in": "r²SCAN+U (U = 1 eV on V)", "starting_structure": "a calculated one from the Alexandria database"}, "ground_state": {"method": "r²SCAN+U", "program": "dft", "energy_above_hull_meV_per_atom": 64, "magnetic_order": "antiferromagnetic"}, "notes_on_the_results": {"notes": ["They are fitted to E = −Σ J e·e over pairs of unit vectors, so a positive J favours parallel spins. There are 7 couplings, out to 6.4 Å, which take in those of longer bonds. Of the couplings, 2 are too small to tell from none, and taken as none. The fit misses the energies by 0.01 meV per spin, where those energies span 12 meV per spin.", "All of one atom's couplings add up to: V +11.4 meV. In such a sum each counts as positive where it favours this order. In the model, parallel spins lie 8.4 meV per spin above this order, with the structure held.", "In the model this order is stable against every small turn, so no spiral, canting or other order lies lower.", "In a classical Monte Carlo (UppASD) it orders at 8.8 K, against 44 K in mean field. Its couplings of over a twentieth of the strongest join the spins only into chains. The Monte Carlo's figure then rests on what little holds the order together, and on the shape of the sample that was simulated, so it isn't given as a value. Whether and where the real crystal orders would also depend on quantum fluctuations and on the anisotropy, which is left out.", "The remaining notes are on the crystal's structure and ground state.", "The crystal's relaxation began in space group Immm with 11 atoms in the primitive cell, and didn't keep that symmetry."]}, "run_times": {"this_property": ["r²SCAN+U single point, 4 runs (22 atoms, 36 k-points, spin-polarised): 18 to 36 s each on 4 vCPUs (AMD EPYC), summing to 1.7 min.", "r²SCAN+U single point, 9 runs (44 atoms, spin-polarised): from 17 s (20 k-points) to 29 s (18 k-points) on 16 vCPUs (AMD EPYC), summing to 3.4 min.", "UppASD, classical Heisenberg Monte Carlo temperature scan with the model's ground state and spin waves (4 spins and 22 couplings per cell, supercells of some thousands of spins): 36 s on 16 vCPUs (AMD EPYC).", "Together these used 70 vCPU-minutes."]}}